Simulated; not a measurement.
{"formula": "LiV3O(PO4)3", "space_group": "P2_1/m", "property": "orbital make-up of the electronic states", "method": {"name": "r²SCAN+U (U = 1 eV on V), with Löwdin's projections of the states", "program": "our DFT code", "known_error": "In our tests on eleven compounds of Cr to Ni, VASP's U, which acts on other orbitals than our DFT code's, gave the d states 1 to 9 points more of the valence edge, in one made the lowest empty state another band's, and moved the d states' centre up by up to 0.4 eV and the anion's p down by up to 0.6 in the five where those were compared, while another choice of orbitals often changes a share by 10 to 60% of itself."}, "notes": ["Our DFT code projects the states on free atoms' orbitals, made orthogonal by Löwdin's method, and our own script averages over energy, so counts and shares are approximate.", "A shell's centre is the mean energy of the middle 80% of its filled states, over all its element's atoms, and its marks are the means around their 10% and 90% points. Its count includes its share of the bonds, so a formally empty shell has one too.", "What a shell has below the lowest energy that is counted, as in the 2s bands of N, O and F, is left out, so its count can be short.", "Energies are from the valence-band top, and states are counted down to −12 eV. A shell may have gaps between its marks, so its centre is a mean and needn't be a level. Weight in a distant band can pull a mark far out, and the centre too.", "The U lowers the filled states of the shell that it acts on and raises the empty ones, so these figures depend on its size.", "The shares of the highest filled and the lowest empty state are means over any states that are degenerate with them. Those within 0.3 eV can differ, since a flatter band nearby can outweigh that state.", "The rest of the states lies in shells that aren't named, such as most elements' outer s, or in no orbital, as between the atoms. Most metals' empty p shells aren't projected on, so their neighbours' counts and shares take in part of that weight.", "The remaining notes are on the crystal's structure and ground state.", "In our tests on oxides, the gap in r²SCAN with a U missed measured ones by 0.5 eV on average, and was about as often too wide as too narrow.", "r²SCAN+U can choose the wrong magnetic order, or give one to a crystal that really has none."], "caution": "The crystal's structure or ground state is in some doubt; see the notes after the results.", "values": {"filled_shells": {"V 3d": {"electrons_per_atom": 3.0, "centre_eV": -3.04, "lower_mark_eV": -7.3, "upper_mark_eV": -0.2}, "P 3p": {"electrons_per_atom": 1.0, "centre_eV": -6.89, "lower_mark_eV": -7.9, "upper_mark_eV": -4.1}, "O 2p": {"electrons_per_atom": 5.0, "centre_eV": -4.66, "lower_mark_eV": -8.0, "upper_mark_eV": -2.4}}, "shares_within_0.3_eV_of_the_valence_band_top_percent": {"V 3d": 76, "O 2p": 21, "P 3p": 1, "the rest": 3}, "shares_within_0.3_eV_of_the_conduction_band_bottom_percent": {"V 3d": 80, "O 2p": 16, "P 3p": 1, "the rest": 2}, "shares_of_the_highest_filled_state_percent": {"V 3d": 72, "O 2p": 24, "P 3p": 1, "the rest": 2}, "shares_of_the_lowest_empty_state_percent": {"V 3d": 82, "O 2p": 14, "P 3p": 2, "the rest": 2}, "other_spins_edge_below_the_valence_band_top_eV": 1.79, "other_spins_edge_above_the_conduction_band_bottom_eV": 0.91, "top_and_bottom_have_opposite_spins": false}, "structure": {"cell": {"a": 7.29, "b": 6.263, "c": 10.62, "beta": 99.8}, "sites": [["Li", "2e", 0.3872, 0.25, 0.8688], ["V", "2a", 0, 0, 0], ["V", "2e", 0.3591, 0.25, 0.1981], ["V", "2e", 0.7729, 0.25, 0.4481], ["P", "2e", 0.2262, 0.25, 0.4771], ["P", "2e", 0.6953, 0.25, 0.1232], ["P", "2e", 0.7351, 0.25, 0.7714], ["O", "2e", 0.0196, 0.25, 0.4154], ["O", "2e", 0.1402, 0.25, 0.0961], ["O", "2e", 0.3454, 0.25, 0.3695], ["O", "2e", 0.495, 0.25, 0.0472], ["O", "2e", 0.6537, 0.25, 0.2601], ["O", "2e", 0.7976, 0.25, 0.6441], ["O", "2e", 0.9101, 0.25, 0.882], ["O", "4f", 0.2032, 0.5446, 0.9031], ["O", "4f", 0.2786, 0.0518, 0.5588], ["O", "4f", 0.3849, 0.5588, 0.2017]], "relaxed_in": "r²SCAN+U (U = 1 eV on V)", "starting_structure": "a calculated one from the Materials Project"}, "ground_state": {"method": "r²SCAN+U", "program": "our DFT code", "energy_above_hull_meV_per_atom": 34, "magnetic_order": "ferromagnetic", "kind_of_order_is_decided_in_this_method": false}, "notes_on_the_results": {"notes": ["The remaining notes are on the crystal's structure and ground state.", "The magnetic order is undecided, since the lowest states are too close to rank with confidence.", "The gap depends on the order: in r²SCAN+U and on the same k-points, another state, with opposed spins and no net moment, has a gap that is 0.05 eV wider.", "The electrons with a U may settle in several states, and this is the lowest that a search found in this cell."]}, "run_times": {"this_property": ["Our DFT code, r²SCAN+U single point with density of states (40 atoms, 60 k-points, 432-point k-mesh for the density of states, spin-polarised): 8.8 min on 16 vCPUs (Intel Xeon)."]}}